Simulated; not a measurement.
{"formula": "Ni3Cu2Zn4", "space_group": "C2/m", "property": "plasma frequency and Fermi velocity", "method": {"name": "r²SCAN", "program": "The DFT code and BoltzTraP2 26.3.1", "known_error": "In our tests on 28 metals, its plasma frequencies missed the measured ones by 13% in the median and were mostly too high, most of all in the magnets Fe and FeSn, at 1.7 and 2.6 times the measured."}, "notes": ["BoltzTraP2 interpolated the bands from 1418 irreducible k-points. The sums over the Fermi surface are at 300 K, without spin–orbit coupling. The plasma frequency is Drude's, unscreened. All electrons are taken to have one mean free path λ, which isn't calculated. Correlations that make electrons heavier are left out."], "structure": {"cell": {"a": 7.747, "b": 3.718, "c": 7.573, "beta": 103.45}, "sites": [["Ni", "2a", 0, 0, 0], ["Ni", "4i", 0.3336, 0, 0.4417], ["Cu", "4i", 0.3295, 0, 0.7757], ["Zn", "4i", 0.0094, 0, 0.3391], ["Zn", "4i", 0.3363, 0, 0.1124]], "relaxed_in": "r²SCAN", "starting_structure": "a calculated one from the Alexandria database"}, "values": {"plasma_frequency_eV": 5.93, "rms_fermi_velocity_1e5_m_per_s": 6.35, "resistivity_times_mean_free_path_1e-16_ohm_m2": 9.28, "lowest_plasma_frequency_eV": 5.05, "highest_plasma_frequency_eV": 6.68, "resistivity_times_mean_free_path_along_best_axis_1e-16_ohm_m2": 7.52, "resistivity_times_mean_free_path_along_worst_axis_1e-16_ohm_m2": 12.7}, "ground_state": {"method": "r²SCAN", "program": "dft", "energy_above_hull_meV_per_atom": 54, "magnetic_order": "none"}, "notes_on_the_results": {"notes": ["The plasma frequency is 6.68 eV at 13° from a, 5.94 along b and 5.05 at 13° from the normal to the ab plane, with a root mean square of 5.93. On their own k-mesh, these sums have 0.39 states per eV and atom at the Fermi level.", "The resistivity times λ is 7.52 × 10⁻¹⁶ Ω m² at 10° from a, 8.97 along b and 12.7 at 10° from the normal to the ab plane, with a harmonic mean of 9.28."]}, "run_times": {"this_property": ["r²SCAN single point with band energies, 6 runs (9 atoms, 450 k-points): from 13 s (bands at 209 k-points) to 20 s (bands at 518 k-points) on 16 vCPUs (AMD EPYC), summing to 98 s.", "BoltzTraP2, band interpolation and Boltzmann transport, 3 runs (9 atoms, 6 bands): from 16 s (209 irreducible k-points) to 18 s (1,418 irreducible k-points) on 4 vCPUs (AMD EPYC), summing to 51 s.", "Together these used 30 vCPU-minutes."]}}